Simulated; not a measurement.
{"material": "amorphous Sn₆₉W₁₇Ga₁₄ oxide", "family": "amorphous oxide semiconductors", "design": {"base": "Sn", "second": "W", "second_percent": 17, "third": "Ga", "third_percent": 14, "fourth": null, "fourth_percent": 0}, "nominal_atomic_percent": {"Ga": 4.52, "O": 67.74, "Sn": 22.26, "W": 5.48}, "method": "The learned potential PET-MAD-S 1.6 cooled 6 melts of about 99 atoms (starting temperature 3000 to 3600 K) at 69 to 200 K/ps, with its pressure corrected to DFT's, to 45% of their starting temperature, and then to 300 K in a few ps. r²SCAN+rVV10 then relaxed each glass's atoms and volume at 0 K. Springs kept the hot anions from pairing. So fast a quench leaves more disorder than a real glass has, and the composition may really crystallise or unmix. VASP then calculated the cells in r²SCAN+rVV10 at one k-point, without spin. A cell counts as relaxed if no force is over 0.15 eV/Å. A learned potential proposes how the ions follow a strain or a field, and directions in which it slides are pinned. That can leave one cell's modulus a fifth too high. The moduli are Voigt's averages, an upper bound. Neighbours are counted within 1.32 times the cation's usual distance to its three nearest anions, and their means are over the cations. The mean bond length averages each kind of bond's median. The formation energy is from the elements' crystals and molecules, whose runs had their own cutoff and k-meshes, with no correction. The electrons' responses are plain r²SCAN's. ε∞ is from our DFT code, by perturbation theory on a 3×3×3 mesh, with the cells as VASP had relaxed them. The ions' part of κ is VASP's, with Born charges from a finite field at one k-point. The spectrum is VASP's, of independent electrons on a 3×3×3 mesh, with the empty bands raised by HSE06's shift. Tauc's line is fitted where α is 30,000 to 200,000 per cm, and no gap is given where it ends well below the cells' lowest transitions. The index is at 633 nm, from our DFT code's ε∞, with that spectrum's dispersion.", "check_against_measurements": {"summary": "Against measurements on dense films and bulk glasses of oxides and oxynitrides, this method's mean error, and its root-mean-square error in a change, were: density 1% low and 5% (45 cases); Young's modulus 18% low and 21% (29 cases); index 1% high and 3% (34 cases); dielectric constant κ 3% low and 37% (76 cases); Tauc gap 13% low and 23% (31 cases, and 1 with no value). Over amorphous materials of all sorts, they were 1% high and 2% for 50 bond lengths, and 1% high and 13% for 53 coordination numbers. No formation energy or thermal conductivity was compared. Those cases had ε∞ from VASP's finite field at one k-point, so the index and κ with our DFT code's ε∞ haven't been compared with measurements.", "properties": {"density": {"bar": "met", "least_change_taken_as_resolved": "12%"}, "Young's modulus": {"bar": "missed, with an error in a change of 21% (23% among films), against a bar of 11% and 64% for predicting no change", "least_change_taken_as_resolved": "26%"}, "refractive index": {"bar": "missed, with an error in a change of 4.1% among films, against a bar of 3.5% and 19% for predicting no change", "least_change_taken_as_resolved": "7%"}, "dielectric constant κ": {"bar": "missed, with an error in a change of 37% (45% among films), against a bar of 15% and 90% for predicting no change", "least_change_taken_as_resolved": "57%"}, "mean bond length": {"bar": "missed, with an error in a change of 2.7% among films, against a bar of 2% and 22% for predicting no change", "least_change_taken_as_resolved": "4%"}, "mean coordination number": {"bar": "missed, with an error in a change of 13% (15% among films), against a bar of 10% and 69% for predicting no change", "least_change_taken_as_resolved": "17%"}}}, "density_g_per_cm3": {"mean": 6.468, "standard_error": 0.068, "cells": 6}, "youngs_modulus_gpa": {"mean": 111.768, "standard_error": 5.705, "cells": 6}, "refractive_index": {"mean": 2.087, "standard_error": 0.018, "cells": 4}, "static_dielectric_constant": {"mean": 16.104, "standard_error": 1.823, "cells": 4}, "tauc_gap_ev": {"mean": 3.3, "standard_error": 0.112, "cells": 4}, "mean_coordination": {"mean": 5.613, "standard_error": 0.048, "cells": 6}, "mean_bond_length_angstrom": {"mean": 2.012, "standard_error": 0.003, "cells": 6}, "formation_energy_ev_per_atom": {"mean": -1.857, "standard_error": 0.008, "cells": 6}, "reuss_lower_bound_on_youngs_modulus_gpa": 94.406, "neighbours": {"Ga": {"O": {"number": 4.885, "median_distance_angstrom": 1.922}}, "O": {"Ga": {"number": 0.316, "median_distance_angstrom": 1.922}, "Sn": {"number": 1.923, "median_distance_angstrom": 2.065}, "W": {"number": 0.428, "median_distance_angstrom": 1.838}}, "Sn": {"O": {"number": 5.856, "median_distance_angstrom": 2.065}}, "W": {"O": {"number": 5.212, "median_distance_angstrom": 1.838}}}, "spectrum": {"note": "Near and below the gap it includes the defect states that so fast a quench leaves.", "photon_energy_ev": [2.3, 2.8, 3.3, 3.8, 4.3, 4.8, 5.3, 5.8, 6.3], "epsilon_2": [0.0, 0.002, 0.037, 0.289, 0.731, 1.415, 2.212, 2.986, 3.269]}, "notes_on_the_results": {"remarks": ["1 of the 6 melts showed Bragg peaks at first, and ended amorphous only when cooled again, faster.", "HSE06's highest filled and lowest empty levels at Γ, which may be a defect's, lie 3.05, 2.83, 3.09, 3.26 eV apart in the cells. It puts the six levels on each side of the gap 1.11 eV further apart, on average, than r²SCAN does.", "Tauc's line is fitted to the cells' mean r²SCAN spectrum of independent electrons, raised by that much, where α is 30,000 to 200,000 cm⁻¹. α first reaches 10,000 cm⁻¹ at 3.55 eV and 100,000 cm⁻¹ at 4.55 eV.", "The cells' own indices are 2.036, 2.106, 2.115, 2.090, and those cells' mean density is 6.477 g/cm³."]}, "run_times": ["r²SCAN response to a field in our DFT code, 4 runs (96 to 101 atoms): 29 to 34 s each on one H100."]}